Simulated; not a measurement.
{"formula": "LiCeIBr4", "space_group": "C2/m", "property": "electric field gradients and quadrupole couplings", "method": {"name": "r²SCAN+rVV10", "program": "dft", "known_error": "In our tests on 74 crystals, 83 quadrupole couplings of various elements lay typically 10% from the measured ones, and within 25% four times in five, though small ones can be far off."}, "notes": ["The gradients are for atoms at rest. Vzz is the tensor's principal value of largest size. A coupling is the size of eQVzz/h, for the isotope's tabulated quadrupole moment Q (Stone, IAEA, INDC(NDS)-0833, 2021). A site's number counts its element's sites in the structure's order.", "Spin–orbit coupling is left out, which can move the gradients at and beside Ce and I. In our tests it moved some heavy elements' by next to nothing, and Bi's in Bi₂Se₃ by over half.", "The remaining notes are on the crystal's structure and ground state.", "r²SCAN leaves the 4f electron of trivalent Ce at the Fermi level, which can make an insulator a metal. A partly filled 4f shell has several states in r²SCAN, and a calculation can end in one that is up to 0.1 eV per atom above the lowest."], "caution": "Some of these results are doubtful; see the notes after them.", "values": {"sites": {"Li": {"Vzz_1e21_V_per_m2": 0.023, "asymmetry": 0.67, "isotope": "7Li", "quadrupole_coupling_size_MHz": 0.022, "highest_NQR_line_MHz": 0.012}, "Ce": {"Vzz_1e21_V_per_m2": -8.48, "asymmetry": 0.88}, "I": {"Vzz_1e21_V_per_m2": -19.0, "asymmetry": 0.25, "isotope": "127I", "quadrupole_coupling_size_MHz": 316, "highest_NQR_line_MHz": 93.6}, "Br1": {"Vzz_1e21_V_per_m2": 10.6, "asymmetry": 0.77, "Vzz_axis": "towards a neighbouring Ce", "isotope": "79Br", "quadrupole_coupling_size_MHz": 78.9, "highest_NQR_line_MHz": 43.2}, "Br2": {"Vzz_1e21_V_per_m2": 9.31, "asymmetry": 0.46, "Vzz_axis": "towards a neighbouring Ce", "isotope": "79Br", "quadrupole_coupling_size_MHz": 69.5, "highest_NQR_line_MHz": 36.0}, "Br3": {"Vzz_1e21_V_per_m2": 9.4, "asymmetry": 0.43, "Vzz_axis": "at 34° to its shortest bond (to Li)", "isotope": "79Br", "quadrupole_coupling_size_MHz": 70.2, "highest_NQR_line_MHz": 36.1}}}, "structure": {"cell": {"a": 9.584, "b": 9.221, "c": 11.353, "beta": 104.37}, "sites": [["Li", "4i", 0.0973, 0, 0.3616], ["Ce", "4i", 0.4392, 0, 0.7885], ["I", "4i", 0.2852, 0, 0.998], ["Br", "4i", 0.1777, 0, 0.6059], ["Br", "4i", 0.3777, 0, 0.3574], ["Br", "8j", 0.0524, 0.2035, 0.1976]], "relaxed_in": "r²SCAN+rVV10", "starting_structure": "a calculated one from the Alexandria database"}, "ground_state": {"method": "r²SCAN+rVV10", "program": "dft", "energy_above_hull_meV_per_atom": 144, "magnetic_order": "none"}, "notes_on_the_results": {"notes": ["By Löwdin's projections, Br1's p orbital along the axis of Vzz holds 1.74 electrons, and the two across it 1.87 each on average; Br2's p orbital along the axis of Vzz holds 1.70 electrons, and the two across it 1.82 each on average; Br3's p orbital along the axis of Vzz holds 1.71 electrons, and the two across it 1.84 each on average. These counts move charge from anions to cations, so they compare only between sites with like neighbours, and to about 0.03 electron. In our tests an imbalance of under 0.2 electron followed the gradient poorly.", "Where the asymmetry is near 1, Vzz's sign and axis say little.", "The remaining notes are on the crystal's structure and ground state.", "The crystal's relaxation moved far from the starting structure.", "At its size, the gap in r²SCAN+rVV10 is typically 20 to 40% too narrow, by our tests, and can be under half the real one.", "Its Ce comes out tetravalent, with no moment, which is doubtful in a compound without N, O, F or Cl: in our tests Ce was trivalent in all 30 such compounds that had a gap and a measured structure, though most of their formulas ask for that. So the real crystal, if it exists, may have moments on Ce, and then a narrower gap or none, whatever the method's usual error."]}, "run_times": {"this_property": ["r²SCAN+rVV10 single point with electric field gradients (14 atoms, 96 k-points): 52 s on 16 vCPUs (Intel Xeon).", "r²SCAN+rVV10 single point (14 atoms, 96 k-points): 52 s on 16 vCPUs (Intel Xeon).", "Together these used 28 vCPU-minutes."]}}